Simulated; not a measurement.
{"formula": "MgCo2Al9", "space_group": "P6/mmm", "property": "plasma frequency and Fermi velocity", "method": {"name": "r²SCAN", "program": "The DFT code and BoltzTraP2 26.3.1", "known_error": "In our tests on 28 metals, its plasma frequencies missed the measured ones by 13% in the median and were mostly too high, most of all in the magnets Fe and FeSn, at 1.7 and 2.6 times the measured."}, "notes": ["BoltzTraP2 interpolated the bands from 247 irreducible k-points. The sums over the Fermi surface are at 300 K, without spin–orbit coupling. The plasma frequency is Drude's, unscreened. All electrons are taken to have one mean free path λ, which isn't calculated. Correlations that make electrons heavier are left out.", "The remaining notes are on the crystal's structure and ground state.", "r²SCAN puts the magnetic metals Cr, Fe and Co too low in energy beside many of their compounds, so one that has been made can seem unstable, most of all where that element is among its competing phases."], "values": {"plasma_frequency_eV": 4.31, "rms_fermi_velocity_1e5_m_per_s": 6.75, "resistivity_times_mean_free_path_1e-16_ohm_m2": 18.9, "lowest_plasma_frequency_eV": 3.87, "highest_plasma_frequency_eV": 5.08, "resistivity_times_mean_free_path_along_best_axis_1e-16_ohm_m2": 12.8, "resistivity_times_mean_free_path_along_worst_axis_1e-16_ohm_m2": 24.8}, "structure": {"cell": {"a": 7.895, "c": 3.695}, "sites": [["Mg", "1a", 0, 0, 0], ["Co", "2c", "1/3", "2/3", 0], ["Al", "3f", 0.5, 0, 0], ["Al", "6m", 0.2094, 0.4188, 0.5]], "relaxed_in": "r²SCAN", "starting_structure": "a guess, made by putting other elements into another crystal's structure, and relaxing or resizing it with learned potentials"}, "ground_state": {"method": "r²SCAN", "program": "dft", "energy_above_hull_meV_per_atom": 55, "magnetic_order": "none"}, "notes_on_the_results": {"notes": ["The plasma frequency is 3.87 eV in the ab plane and 5.08 along c, with a root mean square of 4.31. On their own k-mesh, these sums have 0.26 states per eV and atom at the Fermi level.", "The resistivity times λ is 24.8 × 10⁻¹⁶ Ω m² in the ab plane and 12.8 along c, with a harmonic mean of 18.9."]}, "run_times": {"this_property": ["r²SCAN single point with band energies (12 atoms, 275 k-points, bands at 49 k-points): 15 s on 4 vCPUs (AMD EPYC).", "r²SCAN single point with band energies, 4 runs (12 atoms, 275 k-points): from 5 s (bands at 120 k-points) to 9 s (bands at 320 k-points) on 16 vCPUs, summing to 31 s.", "BoltzTraP2, band interpolation and Boltzmann transport, 3 runs (12 atoms, 5 bands): from 7 s (49 irreducible k-points) to 8 s (247 irreducible k-points) on 4 vCPUs (AMD EPYC), summing to 22 s.", "Together these used 11 vCPU-minutes."]}}